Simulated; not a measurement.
{"formula": "TlDyS2", "space_group": "R-3m", "property": "dielectric response", "method": {"name": "r²SCAN perturbation theory for the field, and r²SCAN+rVV10 finite displacements for the vibrations, at 0 K", "program": "our DFT code", "known_error": "In our tests against measurements, in r²SCAN, electronic permittivities of main-group and closed-shell compounds were typically 4% too high (65 crystals), and static ones from 20 to 40 were 16% off (20, mostly measured at room temperature), but no tested crystal had 4f in the core without being an oxide."}, "notes": ["The indices and the reflectance, at normal incidence, hold well below the gap and above the vibrations, and the polarisability is by Clausius and Mossotti's relation. A single permittivity is a mean over directions, and the single index and the reflectance follow from the mean electronic permittivity. The principal indices are listed lowest first, and the birefringence is their spread.", "Tensors have x along a and y in the plane of a and b, and a Born tensor is that of the atom at its site's listed position, with a row for each direction of the field.", "The listed frequencies are harmonic, at Γ and transverse, with each degenerate set given once. Stability away from Γ wasn't calculated.", "The values leave out spin–orbit coupling.", "The remaining notes are on the crystal's structure and ground state.", "Dy is calculated as trivalent, with its 4f electrons held in the core, so their moment and levels are left out. Its PAW file is pslibrary's, regenerated with an added f projector that was set by agreement with VASP.", "The gap in r²SCAN+rVV10 is typically 20 to 30% too narrow, by our tests.", "With spin–orbit coupling a gap in r²SCAN+rVV10 is usually too narrow, so it needn't be nearer the real one than the gap without.", "The ground state's values with spin–orbit coupling are our DFT code's without it, plus the changes that VASP finds in r²SCAN, since our DFT code can't add it with our PAW files that hold 4f electrons in the core."], "caution": "The crystal's structure or ground state is in some doubt; see the notes after the results.", "structure": {"cell": {"a": 3.984, "c": 22.374}, "sites": [["Tl", "3a", 0, 0, 0], ["Dy", "3b", 0, 0, 0.5], ["S", "6c", 0, 0, 0.2333]], "relaxed_in": "r²SCAN+rVV10", "starting_structure": "a calculated one from the Materials Project"}, "values": {"static_permittivity": 21.9, "electronic_permittivity": 6.69, "ionic_permittivity": 15.2, "refractive_index": 2.59, "principal_refractive_indices": [2.549, 2.549, 2.662], "birefringence": 0.114, "reflectance_below_the_gap": 0.196, "electronic_polarisability_Å3_per_formula_unit": 16.0, "static_permittivity_tensor": [[19.0, 0, 0], [0, 19.0, 0], [0, 0, 27.8]], "electronic_permittivity_tensor": [[6.5, 0, 0], [0, 6.5, 0], [0, 0, 7.09]], "born_charges_e": [{"site": "Tl", "mean": 2.16, "tensor": [[1.66, 0, 0], [0, 1.66, 0], [0, 0, 3.14]]}, {"site": "Dy", "mean": 3.78, "tensor": [[4.21, 0, 0], [0, 4.21, 0], [0, 0, 2.9]]}, {"site": "S", "mean": -2.97, "tensor": [[-2.94, 0, 0], [0, -2.94, 0], [0, 0, -3.02]]}], "infrared_active_frequencies_cm-1": [45, 74, 178, 213], "permittivity_that_each_adds": [1.79, 5.17, 6.56, 1.72], "other_optical_frequencies_cm-1": [221, 278], "highest_polar_longitudinal_frequency_cm-1": 291}, "ground_state": {"method": "r²SCAN+rVV10", "program": "our DFT code", "energy_above_hull_meV_per_atom": 0, "magnetic_order_without_4f_moments": "none"}, "notes_on_the_results": {"notes": ["Of the 15.2 that the ions add to the mean permittivity, 6.56 comes from the vibration at 178 cm⁻¹ (kinetic energy 76% S and 24% Dy), 5.17 from that at 74 cm⁻¹ (51% Tl, 25% S and 24% Dy) and 1.79 from that at 45 cm⁻¹ (52% Tl and 38% Dy). The polar vibrations' mean frequency, weighted by what each adds and taken over inverse squares, is 86 cm⁻¹.", "The lowest optical vibration's kinetic energy is 52% Tl and 38% Dy, and the highest one's 100% S.", "The structure's symmetry forbids piezoelectricity.", "The remaining notes are on the crystal's structure and ground state.", "The ground state's band edges weren't searched for again with spin–orbit coupling, so its gap with that may be too wide."]}, "run_times": {"this_property": ["Our DFT code, r²SCAN+rVV10 finite-difference Γ-point phonons with their ground state (4 atoms, 196 k-points): 52 s on 16 vCPUs (AMD EPYC).", "Our DFT code, r²SCAN DFPT permittivity and Born charges with their ground state (4 atoms, 196 k-points, 256-point k-mesh for the field's response in a reduced basis, 1,920-point k-mesh for the sum of the electric susceptibility): 2.7 min on 4 vCPUs (AMD EPYC).", "Together these used 25 vCPU-minutes."]}}